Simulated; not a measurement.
{"formula": "Nd2(C2O4)3·6H2O", "space_group": "P-1", "property": "orbital make-up of the electronic states", "method": {"name": "r²SCAN+rVV10, with Löwdin's projections of the states", "program": "our DFT code", "known_error": "In our tests on 61 crystals, our DFT code and VASP agreed within 0.05 eV on a centre and 1 point on a share nine times in ten, but another choice of orbitals often changes a share by 10 to 60% of itself, and typically moves a centre by 0.1 eV, or by 0.3 for an early metal's d and 0.7 for a metal's p."}, "notes": ["Our DFT code projects the states on free atoms' orbitals, made orthogonal by Löwdin's method, and our own script averages over energy, so counts and shares are approximate.", "A shell's centre is the mean energy of the middle 80% of its filled states, over all its element's atoms, and its marks are the means around their 10% and 90% points. Its count includes its share of the bonds, so a formally empty shell has one too.", "Energies are from the valence-band top, and states are counted down to −12 eV. A shell may have gaps between its marks, so its centre is a mean and needn't be a level. Weight in a distant band can pull a mark far out, and the centre too.", "The shares of the highest filled and the lowest empty state are means over any states that are degenerate with them. Those within 0.3 eV can differ, since a flatter band nearby can outweigh that state.", "The rest of the states lies in shells that aren't named, such as most elements' outer s, or in no orbital, as between the atoms. Most metals' empty p shells aren't projected on, so their neighbours' counts and shares take in part of that weight.", "The d shell of Nd is wide enough to take in part of the neighbours' states, so its weight in the filled states can be too high.", "The remaining notes are on the crystal's structure and ground state.", "Nd is calculated as trivalent, with its 4f electrons held in the core, so their moment and levels are left out. Its PAW file is pslibrary's, regenerated with an added f projector that was set by agreement with VASP.", "The gap in r²SCAN+rVV10 is usually too narrow, but the 4f levels that are left out, above all Pr's and Tb's, can really lie inside a wide gap, and make the real one narrower still."], "caution": "Some of these results are doubtful; see the notes after them.", "structure": {"cell": {"a": 5.965, "b": 7.493, "c": 8.815, "alpha": 98, "beta": 99.83, "gamma": 95.86}, "sites": [["Nd", "2i", 0.0082, 0.3133, 0.2929], ["H", "2i", 0.0399, 0.3614, 0.8784], ["H", "2i", 0.2107, 0.6868, 0.2167], ["H", "2i", 0.3567, 0.7418, 1.0107], ["H", "2i", 0.384, 0.9604, 0.2879], ["H", "2i", 0.4161, 0.0928, 0.7971], ["H", "2i", 0.4598, 0.6446, 0.8724], ["C", "2i", 0.0828, 0.0648, 0.9681], ["C", "2i", 0.1214, 0.9809, 0.4867], ["C", "2i", 0.4457, 0.5254, 0.5719], ["O", "2i", 0.0649, 0.6113, 0.2102], ["O", "2i", 0.133, 0.2247, 0.0401], ["O", "2i", 0.152, 0.0012, 0.8481], ["O", "2i", 0.2024, 0.8527, 0.5439], ["O", "2i", 0.2185, 0.0832, 0.4087], ["O", "2i", 0.2308, 0.4889, 0.5545], ["O", "2i", 0.3191, 0.6559, 0.9135], ["O", "2i", 0.4216, 0.4015, 0.3054], ["O", "2i", 0.4223, 0.8725, 0.2058]], "relaxed_in": "r²SCAN+rVV10", "starting_structure": "a measured one from the Crystallography Open Database"}, "values": {"filled_shells": {"Nd 5d": {"electrons_per_atom": 1.1, "centre_eV": -4.01, "lower_mark_eV": -7.5, "upper_mark_eV": -1.1}, "H 1s": {"electrons_per_atom": 0.4, "centre_eV": -7.07, "lower_mark_eV": -8.0, "upper_mark_eV": -4.1}, "C 2p": {"electrons_per_atom": 1.9, "centre_eV": -6.43, "lower_mark_eV": -10.8, "upper_mark_eV": -2.8}, "O 2p": {"electrons_per_atom": 4.8, "centre_eV": -3.52, "lower_mark_eV": -7.4, "upper_mark_eV": -1.0}}, "shares_within_0.3_eV_of_the_valence_band_top_percent": {"O 2p": 80, "C 2p": 9, "Nd 5d": 1, "H 1s": 1, "the rest": 9}, "shares_within_0.3_eV_of_the_conduction_band_bottom_percent": {"C 2p": 47, "O 2p": 45, "Nd 5d": 3, "H 1s": 1, "the rest": 4}, "shares_of_the_highest_filled_state_percent": {"O 2p": 80, "C 2p": 10, "Nd 5d": 1, "the rest": 9}, "shares_of_the_lowest_empty_state_percent": {"C 2p": 47, "O 2p": 43, "Nd 5d": 5, "H 1s": 1, "the rest": 4}}, "ground_state": {"method": "r²SCAN+rVV10", "program": "our DFT code", "energy_above_hull_meV_per_atom": 30, "magnetic_order_without_4f_moments": "none"}, "notes_on_the_results": {"notes": ["What a shell has below the lowest energy that is counted, as in the 2s bands of N, O and F, is left out, so its count can be short. That limit may run through a band here, so the marks and centres of C 2p may depend on it."]}, "run_times": {"this_property": ["Our DFT code, r²SCAN+rVV10 single point with density of states (38 atoms, 60 k-points, 560-point k-mesh for the density of states): 96 s on 16 vCPUs (AMD EPYC)."]}}